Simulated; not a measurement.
{"formula": "Rb2Al2Sb2O7", "space_group": "P-3m1", "property": "Seebeck coefficient against doping and temperature", "of": {"carriers": "holes"}, "method": {"name": "Boltzmann equation at a constant relaxation time, on r²SCAN's bands with spin–orbit coupling", "program": "The DFT code and BoltzTraP2 26.3.1", "known_error": "In our only tests with gaps over 1 eV in r²SCAN, on three oxides and TiCoSb, whose gaps reach 2.2 eV, it fell short of all 14 measured coefficients, typically by a third. Our checks add no k-points between the lines that a note describes, so a value can occasionally be off by several times what they show, above all where many bands cross near an edge, as in a supercell."}, "notes": ["Each mass is that of one parabolic band with as many holes and the same conductivity or Seebeck coefficient.", "The values without an axis are for grains of all orientations side by side.", "While one sign of carrier conducts, the coefficient depends on how the relaxation time changes with energy, and not on its length. The second set of values has scattering in proportion to the density of states, which in doped crystals missed measurements by more, nearly always falling short, and sometimes had the wrong sign.", "Doping only moves the Fermi level in the static crystal's bands, which is crude at 10²¹ per cm³. Phonon drag and polarons are left out, and whether the crystal can be so doped or so heated isn't calculated.", "The remaining notes are on the crystal's structure and ground state.", "The gap in r²SCAN is typically 20 to 30% too narrow, by our tests."], "caution": "Some of these results are doubtful; see the notes after them.", "values": {"net_doping_per_cm3": [1e+18, 1e+19, 1e+20, 1e+21], "seebeck_coefficient_microvolt_per_K": {"300 K": [757, 558, 360, 160], "600 K": [804, 605, 407, 207], "900 K": [833, 635, 436, 238]}, "seebeck_coefficient_with_scattering_by_density_of_states_microvolt_per_K": {"300 K": [740, 542, 343, 143], "600 K": [812, 614, 415, 221], "900 K": [854, 656, 458, 262]}, "seebeck_coefficient_by_axis_microvolt_per_K": {"a": {"300 K": [778, 579, 381, 183], "600 K": [829, 630, 432, 233], "900 K": [859, 660, 462, 263]}, "c": {"300 K": [738, 540, 341, 139], "600 K": [772, 574, 375, 172], "900 K": [791, 592, 393, 190]}}, "conductivity_over_relaxation_time_1e18_per_ohm_m_s": {"300 K": [0.0058, 0.058, 0.57, 5.4], "600 K": [0.0042, 0.042, 0.42, 3.9], "900 K": [0.0034, 0.034, 0.34, 3.2]}, "conductivity_over_relaxation_time_by_axis_1e18_per_ohm_m_s": {"a": {"300 K": [0.004, 0.04, 0.4, 4.0], "600 K": [0.0035, 0.035, 0.35, 3.4], "900 K": [0.0032, 0.032, 0.32, 3.1]}, "c": {"300 K": [0.0093, 0.093, 0.92, 8.2], "600 K": [0.0056, 0.056, 0.56, 4.9], "900 K": [0.0038, 0.038, 0.37, 3.4]}}, "fermi_level_below_the_valence_band_top_eV": {"300 K": [-0.18, -0.12, -0.06, 0.01], "600 K": [-0.4, -0.28, -0.16, -0.03], "900 K": [-0.63, -0.46, -0.28, -0.09]}, "conductivity_mass_in_electron_masses": {"300 K": [4.9, 4.9, 4.9, 5.2], "600 K": [6.7, 6.7, 6.7, 7.2], "900 K": [8.3, 8.3, 8.4, 8.8]}, "seebeck_mass_in_electron_masses": {"300 K": [7.7, 7.7, 7.6, 6.7], "600 K": [5.5, 5.5, 5.5, 5.1], "900 K": [4.6, 4.6, 4.6, 4.4]}, "highest_power_factor_over_relaxation_time_1e10_W_per_m_K2_s": {"300 K": 14, "600 K": 17, "900 K": 18}, "doping_at_that_power_factor_per_cm3": {"300 K": 8e+20, "600 K": 1e+21, "900 K": 1e+21}, "seebeck_coefficient_at_that_power_factor_microvolt_per_K": {"300 K": 184, "600 K": 207, "900 K": 238}, "gap_of_these_bands_eV": 3.96}, "structure": {"cell": {"a": 5.686, "c": 8.399}, "sites": [["Rb", "2d", "1/3", "2/3", 0.4071], ["Al", "2c", 0, 0, 0.2037], ["Sb", "2d", "1/3", "2/3", 0.848], ["O", "1a", 0, 0, 0], ["O", "6i", 0.1679, 0.8321, 0.7202]], "relaxed_in": "r²SCAN", "starting_structure": "a calculated one from the Materials Project"}, "ground_state": {"method": "r²SCAN", "program": "dft", "energy_above_hull_meV_per_atom": 0, "magnetic_order": "none"}, "notes_on_the_results": {"notes": ["The bands have a gap of 3.96 eV, against a gap of 3.96 eV without spin–orbit coupling.", "Within 0.3 eV of their top, the valence bands have maxima at a point near k = (0.15, 0.11, 0) (one valley) and at H (2 valleys, 0.12 eV lower). Here k is in the reciprocal axes of the conventional cell. Valleys with a barrier of under 15 meV between them count as one. Where two bands cross, the interpolation can make the crossing look like a valley.", "The sums count the calculated bands' states within 1.2 eV of the band edges, with BoltzTraP2's limit on the Fermi function's argument (fd._FD_XMAX) set to 60. For the second set, our script finds the mean squared velocity at each energy in bins of 0.005 meV, on up to eight randomly shifted k-meshes.", "BoltzTraP2 interpolated the bands from 252 k-points that symmetry leaves distinct, and misses further points near the edges by about 2 meV. The crystal's lattice planes lie up to 8.4 Å apart, so each k-point near a band edge was put on a line of 20 across the zone, at right angles to those planes. As a check, the sums were repeated with lines of half as many, and with a Fourier series that is smoother from one line to the next, each time with other random shifts. That changes the given tables of Seebeck coefficients and conductivities by 1% or less, with a coefficient's size taken as at least 86 μV/K and at most 500.", "The highest power factor is sought among the dopings of 10¹⁷ to 10²¹ per cm³ that give the coefficient the carriers' own sign, and leave the Fermi level within 0.5 eV of the gap. At 600 and 900 K it is still rising at one of those limits."]}, "run_times": {"this_property": ["r²SCAN+SOC single point with band energies, 2 runs (13 atoms, 48 k-points): 14 s (bands at 31 k-points) and 19 s (bands at 76 k-points) on 16 vCPUs (AMD EPYC).", "r²SCAN+SOC single point with band energies (13 atoms, 48 k-points, bands at 191 k-points): 66 s on 16 vCPUs (Intel Xeon).", "BoltzTraP2, band interpolation and Boltzmann transport, 3 runs (13 atoms, 10 bands): from 28 s (132 irreducible k-points) to 32 s (252 irreducible k-points) on 4 vCPUs (AMD EPYC), summing to 90 s.", "BoltzTraP2, band interpolation and search for valleys (13 atoms, 10 bands, 67 irreducible k-points): 2 s on 4 vCPUs (Intel Xeon).", "Together these used 33 vCPU-minutes."]}}